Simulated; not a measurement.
{"formula": "Sr2CrVO6", "space_group": "Fm-3m", "property": "Raman spectrum", "method": {"name": "harmonic modes at Γ, from force constants by displacements in r²SCAN+U", "program": "The DFT code, with our own scripts for the modes and their symmetries", "known_error": "In our tests on 11 magnets with a gap, ten of them with a U, half of 62 measured Raman lines were met within 1.2%, and nine in ten within 3.8%."}, "notes": ["Only a few kinds of bond are examined in naming a mode's motion, so it may also stretch others.", "The magnetic order has less symmetry than the atoms, and the modes are averaged over its domains, so any splitting that it causes is left out.", "Scattering by magnons is left out.", "The remaining notes are on the crystal's structure and ground state.", "In our tests on oxides, the gap in r²SCAN with a U missed measured ones by 0.5 eV on average, and was about as often too wide as too narrow.", "r²SCAN+U can choose the wrong magnetic order, or give one to a crystal that really has none."], "structure": {"cell": {"a": 7.679}, "sites": [["Sr", "8c", 0.25, 0.25, 0.25], ["Cr", "4a", 0, 0, 0], ["V", "4b", 0.5, 0.5, 0.5], ["O", "24e", 0.2556, 0, 0]], "relaxed_in": "r²SCAN+U (U = 1 eV on Cr and 1 eV on V)", "starting_structure": "a calculated one from the Alexandria database"}, "values": {"lines_allowed_by_symmetry": 4, "strongest_line_cm-1": null, "strongest_line_percent_of_area": null, "strongest_line_efficiency_1e-9_per_cm_per_sr": null, "total_efficiency_1e-9_per_cm_per_sr": null, "lines": [{"frequency_cm-1": 149, "symmetry": "T2g", "kinetic_energy_and_motion": "Sr 100%"}, {"frequency_cm-1": 462, "symmetry": "T2g", "kinetic_energy_and_motion": "O 100%"}, {"frequency_cm-1": 549, "symmetry": "Eg", "kinetic_energy_and_motion": "O 100%; stretches Cr–O and V–O"}, {"frequency_cm-1": 788, "symmetry": "A1g", "kinetic_energy_and_motion": "O 100%; stretches Cr–O and V–O"}], "optical_modes_by_where_symmetry_allows_them": {"Raman": "A1g + Eg + 2T2g", "infrared": "4T1u", "neither Raman nor infrared": "T1g + T2u"}}, "ground_state": {"method": "r²SCAN+U", "program": "dft", "energy_above_hull_meV_per_atom": 50, "magnetic_order": "antiferromagnetic"}, "notes_on_the_results": {"notes": ["The lines' areas aren't calculated. The DFT code gives a magnet's only in a GGA, and in PBEsol without a U this one has no gap, or almost none.", "A separate calculation of its harmonic spectrum, by frozen waves, found no imaginary mode at its own wavevectors."]}, "run_times": {"this_property": ["r²SCAN+U finite-difference Γ-point phonons with their ground state (20 atoms, 96 k-points, spin-polarised): 2.9 min on 16 vCPUs (Intel Xeon).", "PBEsol single point (20 atoms, 36 k-points, spin-polarised): 10 s on 4 vCPUs (Intel Xeon).", "Together these used 47 vCPU-minutes."]}}